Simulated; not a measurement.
{"formula": "ScWN3", "space_group": "R3c", "property": "orbital make-up of the electronic states", "method": {"name": "r²SCAN, with Löwdin's projections of the states", "program": "our DFT code", "known_error": "In our tests on 61 crystals, our DFT code and VASP agreed within 0.05 eV on a centre and 1 point on a share nine times in ten, but another choice of orbitals often changes a share by 10 to 60% of itself, and typically moves a centre by 0.1 eV, or by 0.3 for an early metal's d and 0.7 for a metal's p."}, "notes": ["Our DFT code projects the states on free atoms' orbitals, made orthogonal by Löwdin's method, and our own script averages over energy, so counts and shares are approximate.", "A shell's centre is the mean energy of the middle 80% of its filled states, over all its element's atoms, and its marks are the means around their 10% and 90% points. Its count includes its share of the bonds, so a formally empty shell has one too.", "What a shell has below the lowest energy that is counted, as in the 2s bands of N, O and F, is left out, so its count can be short.", "Energies are from the valence-band top, and states are counted down to −12 eV. A shell may have gaps between its marks, so its centre is a mean and needn't be a level. Weight in a distant band can pull a mark far out, and the centre too.", "The shares of the highest filled and the lowest empty state are means over any states that are degenerate with them. Those within 0.3 eV can differ, since a flatter band nearby can outweigh that state.", "The rest of the states lies in shells that aren't named, such as most elements' outer s, or in no orbital, as between the atoms. Most metals' empty p shells aren't projected on, so their neighbours' counts and shares take in part of that weight.", "The d shell of Sc is wide enough to take in part of the neighbours' states, so its weight in the filled states can be too high.", "These states are calculated without spin–orbit coupling, which would split W 5d.", "The remaining notes are on the crystal's structure and ground state.", "The gap in r²SCAN is typically 20 to 30% too narrow, by our tests.", "With spin–orbit coupling a gap in r²SCAN is usually too narrow, so it needn't be nearer the real one than the gap without."], "structure": {"cell": {"a": 5.318, "c": 14.16}, "sites": [["Sc", "6a", 0, 0, 0], ["W", "6a", 0, 0, 0.2207], ["N", "18b", 0.0545, 0.3402, 0.2782]], "relaxed_in": "r²SCAN", "starting_structure": "a calculated one from the Alexandria database"}, "values": {"filled_shells": {"Sc 3d": {"electrons_per_atom": 1.3, "centre_eV": -2.57, "lower_mark_eV": -4.8, "upper_mark_eV": -0.6}, "W 5d": {"electrons_per_atom": 3.4, "centre_eV": -3.8, "lower_mark_eV": -5.3, "upper_mark_eV": -1.3}, "N 2p": {"electrons_per_atom": 4.1, "centre_eV": -2.44, "lower_mark_eV": -5.0, "upper_mark_eV": -0.3}}, "shares_within_0.3_eV_of_the_valence_band_top_percent": {"N 2p": 88, "W 5d": 4, "Sc 3d": 4, "the rest": 4}, "shares_within_0.3_eV_of_the_conduction_band_bottom_percent": {"W 5d": 55, "Sc 3d": 24, "N 2p": 16, "the rest": 5}, "shares_of_the_highest_filled_state_percent": {"N 2p": 92, "W 5d": 3, "Sc 3d": 2, "the rest": 3}, "shares_of_the_lowest_empty_state_percent": {"W 5d": 58, "Sc 3d": 24, "N 2p": 13, "the rest": 5}}, "ground_state": {"method": "r²SCAN", "program": "our DFT code", "energy_above_hull_meV_per_atom": 49, "magnetic_order": "none"}, "run_times": {"this_property": ["Our DFT code, r²SCAN single point with density of states (10 atoms, 6×6×6 k-mesh, 13×13×13 k-mesh for the density of states): 12 s on 16 vCPUs (AMD EPYC)."]}}